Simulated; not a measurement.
{"formula": "Sr2Co2O5", "space_group": "Cm", "property": "band gap", "method": {"name": "HSE06, without phonons or spin–orbit coupling", "program": "dft", "known_error": "In our tests on 44 magnetic insulators of 3d metals, HSE06 missed the measured gap, mostly an edge of absorption, by 0.7 eV on average, and was usually too wide."}, "notes": ["The least direct gap is taken within one spin.", "HSE06's band edges were sought on its k-mesh, at points where the ground state's bands lie at or near their edges, and where its own levels pointed to a narrower gap. So a place that symmetry doesn't fix is usually taken from those bands, and is only rough.", "Excitations within a partly filled d shell can absorb light far below this gap.", "Coordinates of k are in the reciprocal axes of the conventional cell.", "The remaining notes are on the crystal's structure and ground state.", "r²SCAN+U can choose the wrong magnetic order, or give one to a crystal that really has none."], "caution": "The crystal's structure or ground state is in some doubt; see the notes after the results.", "values": {"band_gap_eV": 3.42, "gap_type": "between opposite spins", "valence_top_at": "zone-boundary point k = (0, 1, 0)", "conduction_bottom_at": "zone-boundary point k = (0.5, 0.5, 0)", "least_direct_gap_eV": 3.54, "least_direct_gap_at": "near k = (0.73, 0, −0.74)", "sizes_of_the_largest_moments_within_atomic_spheres_μB": {"Co": 2.79, "O": 0.28}}, "measured": ["Measured on SrCoO2.5 (Ima2): ordered moment 3.12 μB (for Co, give or take 0.13, the larger of two, on the octahedral site, at 10 K, by neutron diffraction, on a powder)."], "structure": {"cell": {"a": 8.006, "b": 7.677, "c": 5.596, "beta": 133.46}, "sites": [["Sr", "4b", 0, 0.2483, 0], ["Co", "2a", 0.0394, 0, 0.5343], ["Co", "2a", 0.4659, 0, 0.4494], ["O", "2a", 0.2402, 0, 0.9932], ["O", "2a", 0.3071, 0, 0.5817], ["O", "2a", 0.7589, 0, 0.6625], ["O", "4b", 0.4299, 0.2834, 0.3896]], "relaxed_in": "r²SCAN+U (U = 2.3 eV on Co)", "starting_structure": "a calculated one from the Materials Project"}, "ground_state": {"method": "r²SCAN+U", "program": "dft", "energy_above_hull_meV_per_atom": 57, "band_gap_eV": 2.05, "magnetic_order": "ferrimagnetic"}, "notes_on_the_results": {"notes": ["The valence top is in the spin of the positive moments, and the conduction bottom in the other.", "The remaining notes are on the crystal's structure and ground state.", "The crystal's relaxation began in space group P1 with 9 atoms in the primitive cell, and ended within 0.03 Å of the higher symmetry of space group Cm.", "Another structure of this formula, one from the Materials Project in space group Pnma, lies 55 meV per atom below the crystal.", "Its opposed Co moments are equal, as in an antiferromagnet, and it counts as ferrimagnetic only because no symmetry relates their sites."]}, "run_times": {"this_property": ["HSE06 single point with band energies (9 atoms, 4×4×4 k-mesh, bands at 5 k-points, spin-polarised): 42 s on 16 vCPUs (AMD EPYC)."]}}